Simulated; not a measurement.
{"formula": "CsMnSb", "space_group": "P4/nmm", "property": "band gap and magnetic moments under pressure", "method": {"name": "r²SCAN+rVV10, from cells of slightly less and more volume with the shape and atoms relaxed, at 0 K", "program": "dft", "known_error": "In our tests of r²SCAN on nine mostly stiff crystals without moments, the gap's dE/d ln V was on average 1.0 eV from the measured one and its dE/dP 7 meV per GPa, though a soft crystal's error per GPa can be many times that, and those tests say nothing of a magnet's slopes."}, "notes": ["The slopes leave out spin–orbit coupling, which can change them.", "The remaining notes are on the crystal's structure and ground state.", "Without a U, the gap in r²SCAN+rVV10 of a compound with moments on an open d shell can be several times too narrow.", "With spin–orbit coupling a gap in r²SCAN+rVV10 is usually too narrow, so it needn't be nearer the real one than the gap without.", "r²SCAN+rVV10 can choose the wrong magnetic order, or give one to a crystal that really has none."], "values": {"gap_slope_with_pressure_meV_per_GPa": -99.4, "gap_slope_with_log_volume_eV": 2.2, "least_direct_gap_slope_with_log_volume_eV": 2.2, "log_moment_slope_with_log_volume": 0.14, "hydrostatic_bulk_modulus_GPa": 22.2}, "structure": {"origin_choice": 2, "cell": {"a": 4.726, "c": 8.914}, "sites": [["Cs", "2c", 0.25, 0.25, 0.358], ["Mn", "2a", 0.75, 0.25, 0], ["Sb", "2c", 0.25, 0.25, 0.8306]], "relaxed_in": "r²SCAN+rVV10", "starting_structure": "a calculated one from the Materials Project"}, "ground_state": {"method": "r²SCAN+rVV10", "program": "dft", "energy_above_hull_meV_per_atom": 0, "band_gap_eV": 0.98, "band_gap_with_spin_orbit_eV": 0.87, "magnetic_order": "antiferromagnetic"}, "notes_on_the_results": {"notes": ["With 2% less and more volume (steps of 0.02 in ln V), and the shape and atoms relaxed, in the same magnetic order, the pressure changes by +0.47 and −0.41 GPa, which is a bulk modulus of 22.2 GPa. Each 1% of volume changes a by 0.27% and c by 0.46%.", "The r²SCAN+rVV10 gap changes by −46 meV when squeezed and by +42 meV when stretched, so dE/d ln V is 2.20 eV and dE/dP is −99.4 meV per GPa.", "The gap stays direct, so the least direct gap has nearly the same slope.", "The integral of the spin density's size, which is 1.58 μB per atom, changes by −0.29% when squeezed and by +0.26% when stretched, so d ln m/d ln V is 0.14."]}, "run_times": {"this_property": ["r²SCAN+rVV10 relaxation in a fixed cell, 7 runs (12 atoms, 128 k-points, spin-polarised): from 18 s (1 step) to 39 s (4 steps) on 16 vCPUs (AMD EPYC), summing to 3.1 min.", "r²SCAN+rVV10 single point with band energies, 3 runs (12 atoms, 128 k-points, bands at 26 k-points, spin-polarised): 13 to 16 s each on 16 vCPUs (AMD EPYC), summing to 43 s.", "Together these used 61 vCPU-minutes."]}}